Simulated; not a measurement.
{"formula": "SrGaH4I", "space_group": "C2/m", "property": "relaxed structure and formation energy", "method": {"name": "r²SCAN", "program": "dft", "known_error": "On compounds other than oxides and halides in our tests, it missed measured formation enthalpies by 0.06 eV per atom and volumes by 1.6% on average. Its competing phases and elements may have used any of our builds. Put on one zero, their energies agreed within 0.13 meV per atom in nine of ten, but about one magnetic run in fifty ended in another state."}, "notes": ["A learned potential took the relaxation's first steps, and DFT finished it. No distortion of lower symmetry was looked for, except any that an order of spins or orbitals brings, so the crystal may be unstable against one.", "The values with spin–orbit coupling rest on a further run, with no atom moved. All the others leave it out.", "The hull is built from a list of measured and predicted phases of these elements, in the same method. Most of those were relaxed by a learned potential and then loosely by DFT, which in a few left the potential's cell as it was.", "The formation energy leaves out zero-point energy, which matters with so much hydrogen.", "A label such as H1 counts that element's sites, in the structure's order.", "Our list of phases has no other structure of this formula, so none was compared.", "The gap in r²SCAN is typically 20 to 30% too narrow, by our tests."], "values": {"formation_energy_eV_per_atom": -0.564, "energy_above_hull_meV_per_atom": 40, "cohesive_energy_eV_per_atom": 2.74, "band_gap_eV": 4.06, "gap_is_direct": false, "least_direct_gap_eV": 4.13, "density_g_per_cm3": 3.65, "volume_Å3_per_atom": 18.74, "magnetic_order": "none", "formation_energy_with_spin_orbit_eV_per_atom": -0.56, "band_gap_with_spin_orbit_eV": 3.97, "least_direct_gap_with_spin_orbit_eV": 4.02, "dimensions_of_bonding": 3, "is_polar": false, "nearest_neighbours_Å": {"Ga–H": 1.55, "Sr–H": 2.44, "Sr–I": 3.33}, "neighbours": {"Sr": "6 H at 2.44 to 2.70 Å and 3 I at 3.33 Å", "Ga": "4 H (1 at 1.55, 1 at 1.57 and 2 at 1.62 Å) [GaH₄ tetrahedron, angles 101 to 113°]", "H1": "1 Ga at 1.57 Å and 1 Sr at 2.44 Å", "H2": "1 Ga at 1.55 Å and 1 Sr at 2.54 Å", "H3": "1 Ga at 1.62 Å and 2 Sr at 2.69 and 2.70 Å", "I": "3 Sr at 3.33 Å"}, "shortest_distances_of_other_pairs_Å": {"Sr–Ga": 3.35}, "lowest_mixture_of_other_formulas": [{"formula": "H2", "share_of_atoms": 0.429}, {"formula": "SrGa2H2", "space_group": "P-3m1", "share_of_atoms": 0.357, "formation_energy_eV_per_atom": -0.515, "structure_is_from": "the Materials Project"}, {"formula": "SrI2", "space_group": "Pnma", "share_of_atoms": 0.214, "formation_energy_eV_per_atom": -1.956, "structure_is_from": "the Materials Project"}], "energy_above_that_mixture_meV_per_atom": 40}, "structure": {"cell": {"a": 12.911, "b": 6.083, "c": 6.711, "beta": 95.25}, "sites": [["Sr", "4i", 0.2127, 0, 0.2372], ["Ga", "4i", 0.0946, 0, 0.7711], ["H", "4i", 0.0233, 0, 0.1901], ["H", "4i", 0.1126, 0, 0.5454], ["H", "8j", 0.1522, 0.2054, 0.8895], ["I", "4i", 0.3711, 0, 0.6573]], "relaxed_in": "r²SCAN", "before_relaxation": {"source": "a calculated one from the Alexandria database", "space_group": "C2/m", "cell": {"a": 12.923, "b": 6.077, "c": 6.684, "beta": 94.72}, "sites": [["Sr", "4i", 0.215, 0, 0.2363], ["Ga", "4i", 0.0936, 0, 0.772], ["H", "4i", 0.0256, 0, 0.1893], ["H", "4i", 0.113, 0, 0.5435], ["H", "8j", 0.1513, 0.2073, 0.892], ["I", "4i", 0.3704, 0, 0.6582]]}}, "notes_on_the_results": {"notes": ["Through its 6 H and 3 I, Sr shares edges with 4 Sr and 1 Ga, and corners with 2 Sr and 4 Ga. Through its 4 H, Ga shares an edge with 1 Sr, and corners with 4 Sr.", "The formation energy is relative to fcc Sr (ferromagnetic in r²SCAN, unlike the real metal; the moments lower that metal by about 8 meV per Sr atom), α-Ga, H₂ molecules and solid I₂.", "No moments survive from a start with parallel spins.", "The band gap is indirect, from a point near k = (0.08, 0.31, 0.03) to Γ. The least direct gap lies at Γ. Here k is in the reciprocal axes of the conventional cell."]}, "run_times": {"relaxation_and_ground_state": ["The learned potential PET-MAD, first guess at the structure, which DFT may not use (14 atoms): 19 s on 4 vCPUs (Intel Xeon).", "r²SCAN single point, 3 runs (14 atoms): from 11 s (30 k-points) to 26 s (144 k-points) on 4 vCPUs (Intel Xeon), summing to 59 s.", "r²SCAN relaxation (14 atoms, 36 k-points, 6 steps): 8 s on 16 vCPUs (Intel Xeon).", "r²SCAN single point with band energies (14 atoms, 36 k-points, bands at 89 k-points): 8 s on 16 vCPUs (Intel Xeon).", "r²SCAN single point with band energies (14 atoms, 36 k-points, bands at 29 k-points): 12 s on 4 vCPUs (Intel Xeon).", "r²SCAN+SOC single point with band energies (14 atoms, 30 k-points, bands at 13 k-points): 5 s on 16 vCPUs (AMD EPYC).", "Together these used 12 vCPU-minutes."]}}